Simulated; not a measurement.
{"formula": "CdSb2", "space_group": "I4_122", "property": "lattice thermal conductivity", "of": {"temperature_K": 600}, "method": {"name": "the phonons' Boltzmann equation with three-phonon, four-phonon and isotope scattering, and wave-like tunnelling between branches, on forces from r²SCAN+rVV10", "program": "The DFT code, phono3py 4.13 and FourPhonon 1.3, with our own scripts for the force constants", "known_error": "In our test of r²SCAN near 300 K on 7 crystals with such strongly damped phonons, it was typically a factor of 1.4 from the measured value, and mostly too low."}, "notes": ["The conductivity is a mean over directions, for the perfect lattice as it is at 0 K, whether or not that survives to this temperature.", "The force constants were fitted to the forces in 156 randomly displaced supercells, without the long-range forces of Born charges, for which the crystal's gap in r²SCAN+rVV10 is too narrow.", "The strongest bonds set the cubic forces' share, which says little of a loosely held atom.", "The carriers' medians are weighted by the heat that each mode carries, and that of the free path needn't be the product of the other two. These medians follow whichever modes still carry the heat, so more scattering can raise them.", "Branches are counted from the lowest at each wavevector.", "The phonons' mesh has 2,106 wavevectors, and a listed mode's share of the heat is that of all its equivalent wavevectors together. The modes nearest Γ also stand for the longer waves that the mesh misses, so their shares, and those of the lowest frequencies, depend on the mesh. The four-phonon rates are sampled at random, so the lifetime and share of a mode that is scattered mostly that way can be far off.", "Tunnelling between branches is in the conductivity, and is left out of the shares of the heat and of the medians.", "The grains' walls are taken to scatter every phonon. The values by axis within one grain have the bulk crystal's tunnelling.", "Wavevectors q are in the reciprocal axes of the conventional cell. After ≡ comes the shortest equivalent one.", "The values leave out spin–orbit coupling."], "caution": "Some of these results are doubtful; see the notes after them.", "structure": {"cell": {"a": 8.652, "c": 5.04}, "sites": [["Cd", "4a", 0, 0, 0], ["Sb", "8f", 0.4569, 0.25, 0.125]], "relaxed_in": "r²SCAN+rVV10", "starting_structure": "a calculated one from the Alexandria database"}, "values": {"conductivity_W_per_m_K": 0.84, "conductivity_by_axis_W_per_m_K": {"a": 0.66, "b": 0.66, "c": 1.2}, "isotopically_pure_conductivity_W_per_m_K": 0.85, "conductivity_in_100_nm_grains_W_per_m_K": 0.67, "conductivity_by_axis_within_one_100_nm_grain_W_per_m_K": {"a": 0.49, "b": 0.49, "c": 1.0}, "frequency_below_which_heat_is_carried_in_100_nm_grains_cm-1": {"50%": 32, "90%": 76}, "percent_of_heat_by_the_lowest_three_branches_in_100_nm_grains": 67, "lattice_thermal_diffusivity_mm2_per_s": 0.64, "isochoric_heat_capacity_MJ_per_m3_K": 1.31, "heat_carriers": {"median_free_path_nm": 18, "median_speed_km_per_s": 1.5, "median_lifetime_ps": 9.7, "percent_of_heat_capacity_that_carries_half_the_heat": 0.79}, "frequency_below_which_heat_is_carried_cm-1": {"50%": 24, "90%": 68}, "percent_of_heat_by_frequency_cm-1": {"0 to 10": 12, "10 to 20": 31, "20 to 30": 15, "30 to 40": 12, "40 to 50": 9, "50 to 60": 6, "60 to 70": 6, "70 to 80": 2, "80 to 90": 2, "over 90": 5}, "percent_of_heat_by_branch": {"1": 26, "2": 28, "3": 22, "4": 3, "5": 4, "6": 6, "7 to 18": 12}, "modes_that_carry_the_most_heat": [{"branch": 3, "at": "q = (1/9, 0, 0)", "equivalent_wavevectors": 4, "frequency_cm-1": 11, "speed_km_per_s": 2.5, "lifetime_ps": 68, "percent_of_heat": 4.3}, {"branch": 1, "at": "q = (1/9, 0, 1/13)", "equivalent_wavevectors": 8, "frequency_cm-1": 10, "speed_km_per_s": 1.6, "lifetime_ps": 92, "percent_of_heat": 4.2}, {"branch": 2, "at": "q = (1/9, 0, 0)", "equivalent_wavevectors": 4, "frequency_cm-1": 9, "speed_km_per_s": 2.1, "lifetime_ps": 74, "percent_of_heat": 3.0}, {"branch": 3, "at": "q = (1/9, 0, 1/13)", "equivalent_wavevectors": 8, "frequency_cm-1": 22, "speed_km_per_s": 3.2, "lifetime_ps": 12, "percent_of_heat": 2.4}, {"branch": 1, "at": "q = (1/9, 0, 0)", "equivalent_wavevectors": 4, "frequency_cm-1": 9, "speed_km_per_s": 1.9, "lifetime_ps": 64, "percent_of_heat": 2.3}, {"branch": 2, "at": "q = (1/9, 0, 1/13)", "equivalent_wavevectors": 8, "frequency_cm-1": 13, "speed_km_per_s": 1.9, "lifetime_ps": 32, "percent_of_heat": 2.2}, {"branch": 1, "at": "q = (2/9, 1/9, 0)", "equivalent_wavevectors": 8, "frequency_cm-1": 12, "speed_km_per_s": 2.3, "lifetime_ps": 29, "percent_of_heat": 2.1}, {"branch": 1, "at": "q = (1/9, 1/9, 1/13)", "equivalent_wavevectors": 8, "frequency_cm-1": 11, "speed_km_per_s": 1.8, "lifetime_ps": 38, "percent_of_heat": 2.0}], "heat_capacity_weighted_anharmonic_linewidth_percent_of_frequency": 7.0, "cubic_forces_at_classical_thermal_displacements_percent_of_harmonic": 28, "four_phonon_percent_of_heat_carrying_phonons_scattering": 24, "tunnelling_percent_of_conductivity": 15}, "ground_state": {"method": "r²SCAN+rVV10", "program": "dft", "energy_above_hull_meV_per_atom": 20, "magnetic_order": "none"}, "notes_on_the_results": {"notes": ["The conductivity would be 29% higher without four-phonon scattering, and 1% higher in the relaxation-time approximation.", "Our own correction for the longest sound waves, which phono3py's mesh samples poorly, gives 10% of the conductivity.", "Tunnelling isn't calculated again for the mean values without four-phonon scattering, with one isotope of each element and in grains, but is held at 0.12 W/(m K).", "By the fitted force constants, the lowest optical mode at Γ is 37 cm⁻¹, moving the atoms mostly perpendicular to c, with 57% of its kinetic energy on Cd and 43% on Sb; and the lowest mode of the waves that double the cell, at the zone-boundary point q = (0, 0, 1) ≡ (1, 0, 0), is 24 cm⁻¹, moving the atoms mostly perpendicular to c, with 79% of its kinetic energy on Cd and 21% on Sb. Under 40 cm⁻¹ the fit can be off by tens of cm⁻¹, and can hide a weak instability.", "At 600 K its phonons are strongly damped. Heat then also shifts their frequencies, which is left out, and can change the value by a third or more.", "A separate calculation of its harmonic spectrum, by frozen waves, found no imaginary mode at its own wavevectors.", "The remaining notes are on the crystal's structure and ground state.", "In r²SCAN+rVV10, a gap as narrow as this crystal's is often half the real one, or less."]}, "run_times": {"this_property": ["Drawing of randomly displaced supercells: 1 s on 4 vCPUs (AMD EPYC).", "r²SCAN+rVV10 single point, 160 runs: from 7 s (18 atoms, 3×3×3 k-mesh) to 63 s (30 atoms, 4×4×4 k-mesh) on 16 vCPUs (AMD EPYC), summing to 53 min.", "phono3py and FourPhonon, phonon Boltzmann transport with three-phonon scattering and randomly sampled four-phonon processes, after a fit of force constants to given forces (6 atoms, 2,106 three-phonon q-points): 3.2 min on 16 vCPUs (AMD EPYC).", "Together these used 15 vCPU-hours."]}}